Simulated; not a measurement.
{"material": "amorphous SiO₂/largely crystalline HfO₂ with an oxide layer of 50% Rb and 50% Zr", "family": "dipole layers between amorphous silica and largely crystalline hafnia", "design": {"dopant": "Rb", "codopant": "Zr", "share": 50}, "added_cations_1e14_per_cm2": {"Rb": 3.63, "Zr": 3.63}, "method": "Learned potentials made this structure. NEP89 quenched the two films, and PET-MAD relaxed them, and then, with every mass set to 25 u, melted the middle of the stack at 5000 K, held it at 3200 K for 4.5 ps, cooled it to 1400 K in 9 ps and then to 100 K, and relaxed it. r²SCAN at 500 eV (PAW, Γ point, dipole correction) then relaxed it for up to 12 steps, towards 0.12 eV/Å. Atoms tagged 0 stayed where the potentials put them, and those tagged 2 moved as one body. The undoped stacks' and crystalline oxides' values were calculated beforehand in the DFT code, with the same PAW files. A threshold shift is the vacuum step of a blank, which is the same stack with a layer of HfO₂, less this stack's.", "check_against_measurements": "This method missed its check: for six elements, differences between mean shifts were 0.32 V off, where 0.25 was allowed and predicting no change gives 0.44. That supports a large change's direction, and not its size. The other quantities are unchecked. No measured shift was compared for Rb. No measured shift was compared for Zr.", "limits": "There is no silicon channel, gate metal or fixed charge, and the layer was put at the interface by hand. The potentials have no explicit long-range electrostatics. PET-MAD's energies favour large dipoles more than r²SCAN's do, so it probably exaggerates differences between layers. The slab's free faces can set its gap. The melt's height is fixed by an assumed volume for each oxide, which the added thickness mostly repeats.", "note": "This is one small glass. Its step scatters from glass to glass by 0.6 to 1.2 V, depending on the layer, so only the mean of many is a prediction. A state's shares are as the DFT code divides it among the atoms, and another division would give other shares.", "zero_of_the_shifts": "The blank only adds HfO₂ to HfO₂, which should shift nothing, yet its vacuum step lies 0.26 ± 0.05 V from that of the stack with no layer, for an unknown cause. So the zero of these shifts is unsure by about that much, and those from the blank were mostly more negative than the measured ones.", "threshold_shift_of_all_cells_V": {"mean": -1.13, "standard_error": 0.084, "cells": 127, "mean_from_the_stack_with_no_layer": -0.869}, "r2SCAN": {"vacuum_step_hafnia_less_silica_eV": -0.583, "slab_gap_eV": 3.984, "highest_filled_state_shares": {"Si": 0.0, "O": 0.93, "Hf": 0.01, "Rb": 0.01, "Zr": 0.04}, "lowest_empty_state_shares": {"Si": 0.0, "O": 0.39, "Hf": 0.61, "Rb": 0.0, "Zr": 0.0}, "threshold_shift_V": -0.269, "largest_force_left_eV_per_angstrom": 0.082, "dopants": {"Rb": {"effective_coordination_number": 6.2, "oxygen_bond_angstrom": 2.972, "share_of_its_oxygens_on_Si": 0.48, "share_of_its_oxygens_on_Hf": 0.52}, "Zr": {"effective_coordination_number": 5.18, "oxygen_bond_angstrom": 2.072, "share_of_its_oxygens_on_Si": 0.27, "share_of_its_oxygens_on_Hf": 0.47}}, "Si_O_Si_bridges": 45, "oxygens_on_one_Si": 6, "O_O_bonds": 0}, "structure_from_the_learned_potentials": {"cell_angstrom": [10.5, 10.5, 29.0], "elements": "Si O Si O O O O O O Si O O O O Si Si O Si O Si O O O O Si O Si Si O O Si O O Si Si Si O O O Si O Si O O O Si Si Si Si O O O O O O O O O O O Si Si O O Si O O Si O O O O O O O Hf Hf O O Hf O O O Hf O O Hf O Hf O O Hf O Hf O O Hf Hf O O Hf O O Hf O O O O Hf Hf Hf O O O O O Hf O Hf O O O O O O O O Hf Hf O O O Hf Hf Hf O O O O O O Hf Hf O Rb Rb Zr O O O O O Zr O Rb Zr O O O Rb Zr O", "tags": "000101000011010100011110011110011111011001010010000110010001110111100011112121111121212121212111112212112121222211122122222112111221221212221222111111111111111111", "positions_angstrom": [[9.522, 5.212, 6.297], [1.116, 10.161, 7.507], [8.882, 2.516, 6.29], [1.38, 10.134, 11.46], [2.77, 6.05, 5.464], [7.521, 0.756, 12.731], [8.828, 3.955, 5.513], [6.67, 3.954, 8.863], [2.35, 8.626, 5.582], [1.227, 9.735, 5.917], [7.966, 2.566, 14.807], [8.96, 7.191, 10.388], [7.623, 1.512, 6.023], [4.609, 8.173, 10.053], [9.323, 7.994, 6.236], [3.4, 4.422, 9.058], [2.025, 3.406, 5.202], [4.542, 7.228, 8.747], [2.175, 1.933, 7.252], [2.697, 0.578, 11.124], [8.472, 1.32, 10.298], [2.304, 4.299, 10.26], [2.594, 2.037, 11.777], [5.944, 7.46, 7.928], [6.15, 8.318, 6.548], [2.83, 2.671, 15.191], [9.245, 7.066, 12.013], [9.926, 8.035, 9.346], [2.779, 0.691, 9.503], [8.635, 5.38, 7.664], [1.447, 2.0, 5.795], [3.991, 10.241, 11.55], [6.164, 2.231, 10.84], [7.48, 6.939, 14.53], [9.508, 4.088, 11.525], [2.058, 3.602, 11.761], [1.71, 0.561, 5.074], [4.278, 3.101, 9.307], [2.684, 7.922, 11.815], [3.375, 7.465, 6.032], [9.518, 6.581, 5.454], [7.588, 1.814, 11.554], [7.717, 8.217, 6.129], [4.339, 5.727, 9.334], [3.365, 7.484, 7.658], [2.111, 4.739, 6.178], [1.26, 8.486, 11.376], [8.258, 4.146, 8.639], [6.875, 0.624, 7.189], [3.033, 4.495, 7.473], [9.944, 7.774, 7.742], [6.496, 6.644, 18.083], [0.429, 3.376, 11.826], [5.924, 9.937, 6.641], [8.842, 2.826, 7.888], [0.176, 1.278, 9.022], [4.935, 7.755, 5.577], [0.576, 4.932, 6.676], [10.242, 9.147, 5.548], [0.951, 7.857, 9.904], [9.231, 0.48, 9.169], [5.8, 2.644, 9.313], [5.98, 1.523, 8.181], [8.288, 3.192, 12.092], [4.156, 8.617, 11.564], [9.144, 4.325, 9.967], [8.059, 7.428, 13.039], [1.67, 0.915, 8.405], [10.326, 1.927, 5.918], [8.086, 10.448, 8.034], [2.704, 4.43, 12.974], [0.027, 8.049, 12.358], [4.902, 1.284, 20.193], [8.703, 6.925, 15.632], [1.422, 4.667, 23.921], [3.042, 7.733, 19.823], [8.428, 6.112, 22.391], [9.962, 0.976, 18.043], [1.089, 3.206, 18.853], [1.641, 5.066, 18.408], [6.943, 9.347, 18.928], [8.71, 3.398, 19.656], [6.67, 2.276, 21.915], [10.3, 7.544, 19.737], [1.416, 2.223, 23.858], [8.063, 4.519, 16.982], [3.171, 3.519, 23.497], [1.441, 6.22, 20.259], [6.672, 3.526, 23.502], [1.48, 1.113, 20.314], [4.925, 9.917, 23.918], [3.041, 2.18, 19.611], [10.169, 7.519, 21.9], [4.887, 5.274, 18.299], [8.458, 0.872, 20.305], [4.613, 8.934, 19.689], [8.445, 10.278, 17.843], [5.203, 10.467, 18.465], [6.675, 10.246, 22.104], [8.428, 9.924, 23.916], [7.011, 2.423, 19.777], [3.175, 4.99, 22.106], [3.378, 4.117, 19.111], [6.495, 7.676, 19.84], [10.172, 10.245, 22.094], [3.553, 1.227, 17.912], [3.17, 2.269, 21.91], [6.851, 1.208, 18.143], [4.926, 0.86, 22.396], [10.175, 8.772, 23.484], [1.423, 0.857, 22.383], [10.164, 2.273, 21.904], [9.287, 8.409, 18.167], [5.622, 2.096, 15.697], [8.345, 6.769, 20.146], [8.424, 2.231, 23.867], [4.926, 6.108, 22.394], [9.594, 5.512, 12.273], [3.177, 8.771, 23.488], [6.686, 7.524, 21.909], [3.179, 7.517, 21.905], [3.177, 10.242, 22.097], [4.919, 4.669, 23.926], [2.738, 9.869, 15.04], [4.829, 9.688, 16.714], [1.425, 7.476, 23.853], [3.469, 6.764, 14.862], [10.147, 2.021, 19.725], [8.453, 6.358, 17.507], [8.435, 7.48, 23.866], [6.674, 4.996, 22.112], [1.384, 8.728, 19.495], [8.423, 0.864, 22.389], [1.424, 6.103, 22.387], [3.112, 4.748, 15.083], [4.918, 2.226, 23.871], [6.003, 3.87, 18.966], [4.93, 7.476, 23.864], [8.424, 4.674, 23.922], [10.174, 4.99, 22.102], [4.905, 6.368, 20.236], [6.68, 8.774, 23.494], [10.171, 3.52, 23.493], [1.426, 9.917, 23.908], [5.486, 5.436, 11.988], [1.045, 7.933, 16.054], [6.916, 0.804, 14.712], [9.584, 9.54, 9.773], [5.043, 8.138, 12.769], [4.776, 4.684, 16.329], [6.892, 5.418, 14.373], [5.094, 0.072, 14.271], [4.46, 8.558, 14.788], [3.145, 6.572, 18.193], [10.428, 0.474, 13.664], [6.76, 3.845, 15.675], [8.202, 10.32, 15.896], [10.322, 6.056, 18.282], [6.376, 7.949, 15.084], [10.365, 2.928, 16.131], [3.771, 0.989, 15.675], [1.689, 4.997, 16.405]]}, "structure_after_r2SCAN": {"cell_angstrom": [10.5, 10.5, 29.0], "elements": "Si O Si O O O O O O Si O O O O Si Si O Si O Si O O O O Si O Si Si O O Si O O Si Si Si O O O Si O Si O O O Si Si Si Si O O O O O O O O O O O Si Si O O Si O O Si O O O O O O O Hf Hf O O Hf O O O Hf O O Hf O Hf O O Hf O Hf O O Hf Hf O O Hf O O Hf O O O O Hf Hf Hf O O O O O Hf O Hf O O O O O O O O Hf Hf O O O Hf Hf Hf O O O O O O Hf Hf O Rb Rb Zr O O O O O Zr O Rb Zr O O O Rb Zr O", "tags": "000101000011010100011110011110011111011001010010000110010001110111100011112121111121212121212111112212112121222211122122222112111221221212221222111111111111111111", "positions_angstrom": [[9.522, 5.212, 6.297], [1.116, 10.161, 7.507], [8.882, 2.516, 6.29], [1.391, 10.09, 11.438], [2.77, 6.05, 5.464], [7.509, 0.645, 12.632], [8.828, 3.955, 5.513], [6.67, 3.954, 8.863], [2.35, 8.626, 5.582], [1.227, 9.735, 5.917], [8.0, 2.346, 14.719], [9.002, 7.144, 10.366], [7.623, 1.512, 6.023], [4.602, 8.226, 9.993], [9.323, 7.994, 6.236], [3.392, 4.42, 9.05], [2.025, 3.406, 5.202], [4.542, 7.228, 8.747], [2.175, 1.933, 7.252], [2.707, 0.527, 11.092], [8.466, 1.34, 10.254], [2.245, 4.257, 10.188], [2.611, 2.001, 11.693], [5.944, 7.46, 7.928], [6.15, 8.318, 6.548], [2.863, 2.52, 15.003], [9.288, 6.99, 11.982], [9.941, 8.025, 9.343], [2.797, 0.628, 9.468], [8.635, 5.38, 7.664], [1.447, 2.0, 5.795], [4.004, 10.215, 11.542], [6.157, 2.217, 10.832], [7.519, 6.763, 14.449], [9.506, 4.025, 11.516], [2.033, 3.537, 11.678], [1.71, 0.561, 5.074], [4.282, 3.111, 9.305], [2.721, 7.888, 11.779], [3.375, 7.465, 6.032], [9.518, 6.581, 5.454], [7.583, 1.772, 11.53], [7.717, 8.217, 6.129], [4.315, 5.735, 9.349], [3.365, 7.484, 7.658], [2.111, 4.739, 6.178], [1.294, 8.446, 11.353], [8.258, 4.146, 8.639], [6.875, 0.624, 7.189], [3.033, 4.495, 7.473], [9.944, 7.774, 7.742], [6.554, 6.426, 17.889], [0.416, 3.28, 11.773], [5.924, 9.937, 6.641], [8.842, 2.826, 7.888], [0.18, 1.266, 9.026], [4.935, 7.755, 5.577], [0.576, 4.932, 6.676], [10.242, 9.147, 5.548], [0.973, 7.854, 9.872], [9.232, 0.464, 9.167], [5.801, 2.644, 9.311], [5.98, 1.523, 8.181], [8.28, 3.146, 12.09], [4.187, 8.596, 11.527], [9.13, 4.312, 9.971], [8.078, 7.332, 12.976], [1.67, 0.915, 8.405], [10.326, 1.927, 5.918], [8.086, 10.448, 8.034], [2.704, 4.375, 12.859], [0.072, 7.974, 12.337], [4.977, 1.078, 19.974], [8.76, 6.769, 15.518], [1.499, 4.442, 23.692], [3.12, 7.521, 19.605], [8.505, 5.887, 22.162], [10.057, 0.798, 17.791], [1.171, 3.007, 18.643], [1.712, 4.868, 18.218], [7.005, 9.134, 18.713], [8.78, 3.179, 19.456], [6.748, 2.052, 21.686], [10.392, 7.354, 19.534], [1.493, 1.999, 23.629], [8.198, 4.328, 16.804], [3.248, 3.294, 23.268], [1.527, 6.012, 20.046], [6.749, 3.301, 23.272], [1.55, 0.902, 20.088], [5.002, 9.693, 23.688], [3.107, 1.98, 19.403], [10.246, 7.294, 21.671], [4.95, 5.071, 18.103], [8.545, 0.638, 20.048], [4.693, 8.717, 19.482], [8.532, 10.084, 17.678], [5.278, 10.266, 18.277], [6.752, 10.021, 21.875], [8.505, 9.699, 23.686], [7.088, 2.217, 19.548], [3.252, 4.765, 21.876], [3.452, 3.919, 18.924], [6.552, 7.473, 19.624], [10.249, 10.02, 21.864], [3.613, 1.028, 17.715], [3.247, 2.044, 21.68], [6.928, 0.996, 17.918], [5.003, 0.636, 22.166], [10.252, 8.548, 23.254], [1.5, 0.633, 22.153], [10.241, 2.048, 21.674], [9.384, 8.232, 17.993], [5.641, 1.914, 15.574], [8.417, 6.554, 19.884], [8.501, 2.006, 23.638], [5.003, 5.884, 22.165], [9.671, 5.447, 12.258], [3.254, 8.547, 23.258], [6.763, 7.3, 21.68], [3.256, 7.293, 21.676], [3.254, 10.017, 21.868], [4.996, 4.445, 23.696], [2.749, 9.706, 14.897], [4.882, 9.501, 16.533], [1.502, 7.251, 23.624], [3.501, 6.61, 14.706], [10.236, 1.81, 19.489], [8.526, 6.15, 17.384], [8.512, 7.256, 23.636], [6.752, 4.772, 21.882], [1.474, 8.525, 19.306], [8.5, 0.64, 22.16], [1.502, 5.879, 22.158], [3.16, 4.601, 14.937], [4.995, 2.002, 23.642], [6.083, 3.605, 18.619], [5.008, 7.252, 23.634], [8.502, 4.45, 23.693], [10.251, 4.766, 21.872], [4.976, 6.141, 20.019], [6.758, 8.549, 23.264], [10.248, 3.296, 23.264], [1.503, 9.693, 23.679], [5.461, 5.345, 11.97], [1.057, 7.716, 15.84], [6.924, 0.603, 14.623], [9.574, 9.524, 9.778], [5.108, 8.039, 12.661], [4.837, 4.518, 16.131], [6.986, 5.224, 14.259], [5.105, -0.09, 14.128], [4.492, 8.397, 14.685], [3.217, 6.368, 17.973], [10.393, 0.146, 13.732], [6.823, 3.649, 15.579], [8.257, 10.078, 15.737], [10.418, 5.872, 18.089], [6.383, 7.732, 14.998], [10.447, 2.768, 15.882], [3.776, 0.833, 15.518], [1.72, 4.824, 16.219]]}, "run_times": ["melt and quench of 2 cells with the learned potential PET-MAD, 64 runs (162 atoms): 2,123 to 4,220 s each on 4 vCPUs (AMD EPYC, Intel Xeon).", "r²SCAN relaxation, 127 runs (162 atoms): 100 to 1,238 s each on 16 vCPUs (AMD EPYC, Intel Xeon).", "HSE06 single point, 4 runs (162 atoms): 411 to 592 s each on 16 vCPUs (AMD EPYC)."]}